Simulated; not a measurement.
{"formula": "C4H10Cl2GaN", "space_group": "P2_1/c", "property": "orbital make-up of the electronic states", "method": {"name": "r²SCAN+rVV10, with Löwdin's projections of the states", "program": "our DFT code", "known_error": "In our tests on 61 crystals, our DFT code and VASP agreed within 0.05 eV on a centre and 1 point on a share nine times in ten, but another choice of orbitals often changes a share by 10 to 60% of itself, and typically moves a centre by 0.1 eV, or by 0.3 for an early metal's d and 0.7 for a metal's p."}, "notes": ["Our DFT code projects the states on free atoms' orbitals, made orthogonal by Löwdin's method, and our own script averages over energy, so counts and shares are approximate.", "A shell's centre is the mean energy of the middle 80% of its filled states, over all its element's atoms, and its marks are the means around their 10% and 90% points. Its count includes its share of the bonds, so a formally empty shell has one too.", "Energies are from the valence-band top, and states are counted down to −12 eV, or −17 for Ga 4s. A shell may have gaps between its marks, so its centre is a mean and needn't be a level. Weight in a distant band can pull a mark far out, and the centre too.", "The shares of the highest filled and the lowest empty state are means over any states that are degenerate with them. Those within 0.3 eV can differ, since a flatter band nearby can outweigh that state.", "The rest of the states lies in shells that aren't named, such as most elements' outer s, or in no orbital, as between the atoms.", "The remaining notes are on the crystal's structure and ground state.", "In a crystal of molecules, the gap in r²SCAN+rVV10 was typically 35 to 45% narrower than by G₀W₀ in our tests."], "caution": "Some of these results are doubtful; see the notes after them.", "values": {"filled_shells": {"N 2p": {"electrons_per_atom": 4.0, "centre_eV": -3.67, "lower_mark_eV": -7.3, "upper_mark_eV": -0.4}, "H 1s": {"electrons_per_atom": 0.7, "centre_eV": -4.33, "lower_mark_eV": -10.9, "upper_mark_eV": -1.7}, "Ga 4s": {"electrons_per_atom": 0.8, "centre_eV": -6.56, "lower_mark_eV": -14.3, "upper_mark_eV": -3.2}, "Ga 4p": {"electrons_per_atom": 0.9, "centre_eV": -2.53, "lower_mark_eV": -5.7, "upper_mark_eV": -1.2}, "C 2p": {"electrons_per_atom": 3.2, "centre_eV": -3.24, "lower_mark_eV": -7.1, "upper_mark_eV": -1.2}, "Cl 3p": {"electrons_per_atom": 5.4, "centre_eV": -1.34, "lower_mark_eV": -3.3, "upper_mark_eV": -0.5}}, "shares_within_0.3_eV_of_the_valence_band_top_percent": {"Cl 3p": 41, "N 2p": 30, "C 2p": 21, "H 1s": 3, "Ga 4p": 2, "the rest": 2}, "shares_within_0.3_eV_of_the_conduction_band_bottom_percent": {"Ga 4s": 41, "Cl 3p": 18, "H 1s": 12, "C 2p": 3, "N 2p": 3, "Ga 4p": 2, "the rest": 22}, "shares_of_the_highest_filled_state_percent": {"Cl 3p": 39, "N 2p": 30, "C 2p": 23, "H 1s": 3, "Ga 4p": 2, "the rest": 2}, "shares_of_the_lowest_empty_state_percent": {"Ga 4s": 38, "H 1s": 16, "Cl 3p": 15, "C 2p": 3, "N 2p": 2, "Ga 4p": 2, "the rest": 25}}, "structure": {"cell": {"a": 6.391, "b": 11.619, "c": 11.663, "beta": 116.07}, "sites": [["N", "4e", 0.1912, 0.0193, 0.1124], ["H", "4e", 0.0262, 0.5274, 0.2269], ["H", "4e", 0.0381, 0.6171, 0.7491], ["H", "4e", 0.1926, 0.5502, 0.8983], ["H", "4e", 0.2442, 0.1902, 0.2775], ["H", "4e", 0.32, 0.0553, 0.0941], ["H", "4e", 0.3764, 0.0495, 0.7389], ["H", "4e", 0.4101, 0.0822, 0.6001], ["H", "4e", 0.4362, 0.6629, 0.7602], ["H", "4e", 0.4557, 0.1244, 0.4159], ["H", "4e", 0.5231, 0.155, 0.288], ["Ga", "4e", 0.0865, 0.6124, 0.4932], ["C", "4e", 0.1128, 0.5355, 0.7954], ["C", "4e", 0.2962, 0.0079, 0.2558], ["C", "4e", 0.3845, 0.1265, 0.3121], ["C", "4e", 0.4984, 0.5766, 0.7961], ["Cl", "4e", 0.017, 0.2309, 0.4473], ["Cl", "4e", 0.345, 0.6501, 0.425]], "relaxed_in": "r²SCAN+rVV10", "starting_structure": "a measured one from the Crystallography Open Database"}, "ground_state": {"method": "r²SCAN+rVV10", "program": "our DFT code", "energy_above_hull_meV_per_atom": 52, "magnetic_order": "none"}, "notes_on_the_results": {"notes": ["What a shell has below the lowest energy that is counted, as in the 2s bands of N, O and F, is left out, so its count can be short. That limit may run through a band here, so the marks and centres of H 1s may depend on it."]}, "run_times": {"this_property": ["Our DFT code, r²SCAN+rVV10 single point with density of states (72 atoms, 36 k-points, 270-point k-mesh for the density of states): 3.3 min on 16 vCPUs (Intel Xeon)."]}}